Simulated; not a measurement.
{"formula": "AlN", "crystal": "AlN", "space_group": "P6_3mc", "property": "how much a point defect lowers the lattice thermal conductivity", "of": {"defect": "Sc on Al's site", "site": "2b (0.3333, 0.6667, 0.0017)", "charge": 0, "unpaired_electrons": 0, "guest's_distance_from_that_site_in_r²SCAN_Å": 0.06, "masses_amu": {"Sc": 45.0, "Al": 27.0}, "1e20_per_cm3_as_percent_of_the_atoms": 0.1}, "series": ["Defects on Al's site in AlN, at a charge of 0, as scatterers of heat", "Sc on Al's site in AlN, at each charge, as a scatterer of heat", "Sc on Al's site in different crystals, at a charge of 0, as a scatterer of heat"], "method": {"programs": "VASP 6.6.1 for the forces, phono3py 4.13 for three-phonon scattering and the Boltzmann equation, FourPhonon 1.3 for four-phonon scattering, and our own scripts for the sum over the three lowest branches, isotope scattering (by Tamura's formula), relaxations, force constants and T-matrix", "steps": ["The defect's spin and starting structure were taken from a separate search of ours in VASP, among several structures. By that search's energies in r²SCAN, set against HSE06's band edges, this is its stable charge for Fermi levels from 0.14 to 5.6 eV above the valence-band top, in a gap of 5.6 eV.", "It was relaxed in r²SCAN in supercells of 72 and 192 sites, and from r²SCAN's structure in HSE06 and in PBEsol in 72, each at that method's own lattice constants. Since one k-point can distort a defect in the small supercell, r²SCAN relaxed it there with 3 symmetric ones, and the force that one alone then leaves was taken out of the other two methods' relaxations. Its distances and stretching constants are given for the large supercell in r²SCAN, and for the small one in the other two.", "In each of those, force constants were calculated for the guest and its first neighbours, and for any far-moved or spin-bearing atoms and their neighbours, by moves of ±0.02 Å, with symmetry used for equivalent atoms. In r²SCAN's small supercell that was done for the nearest 18 atoms, out to about the second neighbours, and every method takes the outer ones' part from there. HSE06 and PBEsol take the change from the small supercell to the large one from r²SCAN. Further out, to about 9 Å, the change in the force constants comes from the defect's strain and the pure crystal's third-order constants.", "Each phonon's rate of scattering is the T-matrix's, which holds to all orders for one defect in an endless crystal (after Mingo and others, 2010). It's averaged over the defect's orientations, multiplied by the concentration, and added to the phonon's other rates. A rate that is given for a frequency is a weighted mean over the phonons within about 12% of it, each scaled to it as the fourth power (or within about 20% and as the square, for the pure crystal's). So near a sharp resonance it can be far from the rate at that very frequency. Mass and bonds interfere, so their separate parts don't add up to the whole. A resonance here is a frequency at which one scattering channel's phase shift rises through an odd multiple of π/2, where that channel scatters as strongly as it can. It may be sharp or very broad, and is counted only if the shift goes on by at least 0.1π before it falls back. The shifts are found with the crystal's spectrum smoothed over about 0.2% of its highest frequency, so a resonance that needs a sharper feature of that spectrum, such as a flat band's edge, isn't counted. In 200 tests on coarser grids of frequencies and wavevectors, 96% gave the same result within 3%. In the others the lowest resonance moved by up to 60%, or was found on only one grid.", "The pure crystal was relaxed in each method, at 0 K and with no thermal expansion. HSE06's was relaxed in r²SCAN with the hybrid's change in the forces and stress added, as found in a supercell of 72 atoms.", "Its harmonic force constants come from moving each atom by ±0.02 Å, in r²SCAN in a supercell of 192 atoms. HSE06's and PBEsol's are those, plus the method's own difference from r²SCAN in 72 atoms. Each supercell has one k-point, away from Γ, and a cutoff of 420 eV. The dipoles' long-range part has VASP's Born charges in PBEsol, and the electronic permittivity in r²SCAN from our DFT code. It's multiplied by 1.01 in HSE06 and 0.92 in PBEsol, as fitted to their distant force constants.", "Its third- and fourth-order constants were fitted to the forces in small, randomly shaken supercells, in r²SCAN and in PBEsol. HSE06 has no fit of its own. It takes r²SCAN's, with the third order multiplied by 0.99, the ratio of the two methods' cubic forces in one shaken supercell.", "The conductivity is the lattice's alone, with three-phonon, four-phonon and natural isotope scattering, and is a mean over directions unless one is named. Relaxation times were summed over a mesh of 10,625 wavevectors, except in the three lowest branches, which our own script summed over 6,000 distinct ones that crowd towards Γ. There the three- and four-phonon rates are interpolated, with the three-phonon ones near Γ calculated on meshes two and four times as fine. For longer waves than were calculated, both are taken to fall as the square of the frequency. What the full solution of the Boltzmann equation adds to the relaxation times' result was taken from a mesh of 2,025 wavevectors, and the tunnelling between branches was added."], "known_error": "This method missed our pass mark against measurements at 300 K. For 11 impurities that give few free carriers, r²SCAN's added thermal resistivity is typically off by a factor of 1.6, either way, where the mark was 1.5. The worst three are off by 2.5 to 3, and the conductivity itself typically by 22%. Of 21 pairs of their samples that differ clearly, 15 are in the right order. A twelfth impurity gave no result. The change in the force constants is cut off beyond the nearest atoms, in every method alike. Against r²SCAN's own forces for a frozen sound wave, on ten dopants, that put the bonds' part of the scattering off by about 10% in the middle of the acoustic band, and by a typical factor of 1.5 (2.7 at worst) at the lowest frequencies tested, either way. Against published calculations of 12 defects, r²SCAN's added resistivity is within 40% for nine. For three shallow dopants it's about two to four times smaller than theirs, which we haven't explained."}, "results": {"r²SCAN": {"mean_conductivity_at_300_K_W_per_m_K": {"pure": 339, "1e17 per cm³": 339, "1e18 per cm³": 334, "1e19 per cm³": 301, "1e20 per cm³": 195, "1e21 per cm³": 79.2}, "defects_per_cm3_that_lower_it_by": {"a tenth": 8.7e+18, "half": 1.6e+20}, "with_1e20_defects_per_cm3": {"fall_at_300_K_percent": 43, "added_thermal_resistivity_at_300_K_m_K_per_kW": 2.2, "conductivity_at_300_K_with_part_of_the_scattering_W_per_m_K": {"the change of mass alone": 267, "the change of the bonds alone": 233}, "other_conductivities_W_per_m_K": {"across c, at 300 K": {"pure": 347, "with_defects": 198}, "along c, at 300 K": {"pure": 324, "with_defects": 188}, "at 200 K": {"pure": 724, "with_defects": 303}, "at 400 K": {"pure": 219, "with_defects": 145}, "at 600 K": {"pure": 129, "with_defects": 97.3}, "with boundaries that limit free paths to 20 nm, at 300 K": {"pure": 36.8, "with_defects": 31.5}, "with boundaries that limit free paths to 100 nm, at 300 K": {"pure": 103, "with_defects": 70.4}, "with boundaries that limit free paths to 1000 nm, at 300 K": {"pure": 227, "with_defects": 125}}, "below_which_half_of_the_heat_is_carried_by_relaxation_times_at_300_K": {"frequency_THz": {"pure": 5.4}, "free_path_nm": {"pure": 280}}, "mean_scattering_rates_of_phonons_at_300_K_per_ns": {"2 THz": {"by_the_defects": 0.37, "by_their_mass_alone": 0.054, "by_their_bonds_alone": 0.28, "in_the_pure_crystal": 3.2}, "3 THz": {"by_the_defects": 2.6, "by_their_mass_alone": 0.31, "by_their_bonds_alone": 1.6, "in_the_pure_crystal": 7.0}, "4 THz": {"by_the_defects": 15, "by_their_mass_alone": 1.2, "by_their_bonds_alone": 6.3, "in_the_pure_crystal": 13}, "6 THz": {"by_the_defects": 160, "by_their_mass_alone": 13, "by_their_bonds_alone": 77, "in_the_pure_crystal": 32}, "8 THz": {"by_the_defects": 68, "by_their_mass_alone": 36, "by_their_bonds_alone": 55, "in_the_pure_crystal": 63}, "12 THz": {"by_the_defects": 34, "by_their_mass_alone": 27, "by_their_bonds_alone": 13, "in_the_pure_crystal": 150}}}, "lowest_resonance": {"frequency_THz": 5.5}, "the_guest's_neighbours": [{"to": "3 N", "distance_Å": 2.04, "stretching_constant_eV_per_Å2": 10.8}, {"to": "1 N", "distance_Å": 2.08, "stretching_constant_eV_per_Å2": 8.4}], "Al's_neighbours_in_the_pure_crystal": [{"to": "3 N", "distance_Å": 1.89, "stretching_constant_eV_per_Å2": 9.0}, {"to": "1 N", "distance_Å": 1.9, "stretching_constant_eV_per_Å2": 8.2}], "principal_stiffnesses_against_moving_that_atom_alone_eV_per_Å2": {"Sc": [18.8, 24.4, 24.4], "Al in the pure crystal": [20.8, 23.0, 23.0]}}, "HSE06": {"mean_conductivity_at_300_K_W_per_m_K": {"pure": 334, "1e17 per cm³": 334, "1e18 per cm³": 330, "1e19 per cm³": 298, "1e20 per cm³": 194, "1e21 per cm³": 79.3}, "defects_per_cm3_that_lower_it_by": {"a tenth": 8.9e+18, "half": 1.6e+20}, "with_1e20_defects_per_cm3": {"fall_at_300_K_percent": 42, "added_thermal_resistivity_at_300_K_m_K_per_kW": 2.2, "conductivity_at_300_K_with_part_of_the_scattering_W_per_m_K": {"the change of mass alone": 264, "the change of the bonds alone": 232}, "other_conductivities_W_per_m_K": {"across c, at 300 K": {"pure": 342, "with_defects": 197}, "along c, at 300 K": {"pure": 320, "with_defects": 188}, "at 200 K": {"pure": 712, "with_defects": 301}, "at 400 K": {"pure": 216, "with_defects": 145}, "at 600 K": {"pure": 127, "with_defects": 96.7}, "with boundaries that limit free paths to 20 nm, at 300 K": {"pure": 36.8, "with_defects": 31.5}, "with boundaries that limit free paths to 100 nm, at 300 K": {"pure": 102, "with_defects": 70.5}, "with boundaries that limit free paths to 1000 nm, at 300 K": {"pure": 224, "with_defects": 125}}, "below_which_half_of_the_heat_is_carried_by_relaxation_times_at_300_K": {"frequency_THz": {"pure": 5.3}, "free_path_nm": {"pure": 280}}, "mean_scattering_rates_of_phonons_at_300_K_per_ns": {"2 THz": {"by_the_defects": 0.39, "by_their_mass_alone": 0.055, "by_their_bonds_alone": 0.29, "in_the_pure_crystal": 3.3}, "3 THz": {"by_the_defects": 2.7, "by_their_mass_alone": 0.32, "by_their_bonds_alone": 1.7, "in_the_pure_crystal": 7.1}, "4 THz": {"by_the_defects": 16, "by_their_mass_alone": 1.2, "by_their_bonds_alone": 6.5, "in_the_pure_crystal": 14}, "6 THz": {"by_the_defects": 150, "by_their_mass_alone": 14, "by_their_bonds_alone": 77, "in_the_pure_crystal": 32}, "8 THz": {"by_the_defects": 67, "by_their_mass_alone": 35, "by_their_bonds_alone": 52, "in_the_pure_crystal": 65}, "12 THz": {"by_the_defects": 31, "by_their_mass_alone": 27, "by_their_bonds_alone": 12, "in_the_pure_crystal": 150}}}, "lowest_resonance": {"frequency_THz": 5.5}, "the_guest's_neighbours": [{"to": "3 N", "distance_Å": 2.03, "stretching_constant_eV_per_Å2": 11.2}, {"to": "1 N", "distance_Å": 2.07, "stretching_constant_eV_per_Å2": 8.5}], "Al's_neighbours_in_the_pure_crystal": [{"to": "3 N", "distance_Å": 1.89, "stretching_constant_eV_per_Å2": 8.8}, {"to": "1 N", "distance_Å": 1.9, "stretching_constant_eV_per_Å2": 7.9}], "principal_stiffnesses_against_moving_that_atom_alone_eV_per_Å2": {"Sc": [19.0, 24.6, 24.6], "Al in the pure crystal": [20.6, 22.8, 22.8]}}, "PBEsol": {"mean_conductivity_at_300_K_W_per_m_K": {"pure": 308, "1e17 per cm³": 308, "1e18 per cm³": 304, "1e19 per cm³": 277, "1e20 per cm³": 181, "1e21 per cm³": 73.2}, "defects_per_cm3_that_lower_it_by": {"a tenth": 9.7e+18, "half": 1.7e+20}, "with_1e20_defects_per_cm3": {"fall_at_300_K_percent": 41, "added_thermal_resistivity_at_300_K_m_K_per_kW": 2.3, "conductivity_at_300_K_with_part_of_the_scattering_W_per_m_K": {"the change of mass alone": 244, "the change of the bonds alone": 217}, "other_conductivities_W_per_m_K": {"across c, at 300 K": {"pure": 314, "with_defects": 183}, "along c, at 300 K": {"pure": 297, "with_defects": 177}, "at 200 K": {"pure": 644, "with_defects": 275}, "at 400 K": {"pure": 201, "with_defects": 135}, "at 600 K": {"pure": 118, "with_defects": 90.8}, "with boundaries that limit free paths to 20 nm, at 300 K": {"pure": 35.5, "with_defects": 30.6}, "with boundaries that limit free paths to 100 nm, at 300 K": {"pure": 97.6, "with_defects": 68.1}, "with boundaries that limit free paths to 1000 nm, at 300 K": {"pure": 211, "with_defects": 120}}, "below_which_half_of_the_heat_is_carried_by_relaxation_times_at_300_K": {"frequency_THz": {"pure": 5.2}, "free_path_nm": {"pure": 260}}, "mean_scattering_rates_of_phonons_at_300_K_per_ns": {"2 THz": {"by_the_defects": 0.44, "by_their_mass_alone": 0.064, "by_their_bonds_alone": 0.33, "in_the_pure_crystal": 3.7}, "3 THz": {"by_the_defects": 3.1, "by_their_mass_alone": 0.37, "by_their_bonds_alone": 1.9, "in_the_pure_crystal": 7.8}, "4 THz": {"by_the_defects": 19, "by_their_mass_alone": 1.5, "by_their_bonds_alone": 7.4, "in_the_pure_crystal": 15}, "6 THz": {"by_the_defects": 140, "by_their_mass_alone": 20, "by_their_bonds_alone": 80, "in_the_pure_crystal": 36}, "8 THz": {"by_the_defects": 60, "by_their_mass_alone": 29, "by_their_bonds_alone": 40, "in_the_pure_crystal": 70}, "12 THz": {"by_the_defects": 27, "by_their_mass_alone": 24, "by_their_bonds_alone": 9.2, "in_the_pure_crystal": 180}}}, "lowest_resonance": {"frequency_THz": 5.3}, "the_guest's_neighbours": [{"to": "3 N", "distance_Å": 2.03, "stretching_constant_eV_per_Å2": 10.9}, {"to": "1 N", "distance_Å": 2.07, "stretching_constant_eV_per_Å2": 8.4}], "Al's_neighbours_in_the_pure_crystal": [{"to": "3 N", "distance_Å": 1.89, "stretching_constant_eV_per_Å2": 8.8}, {"to": "1 N", "distance_Å": 1.9, "stretching_constant_eV_per_Å2": 7.9}], "principal_stiffnesses_against_moving_that_atom_alone_eV_per_Å2": {"Sc": [18.3, 23.4, 23.4], "Al in the pure crystal": [19.6, 21.8, 21.8]}}}, "agreement": "At 300 K, 1e20 of these defects per cm³ lower the mean conductivity by 43% in r²SCAN, 42% in HSE06 and 41% in PBEsol. So the methods agree closely on the added resistivity, whose largest value is 1.06 times the smallest. Beside that of the Al that it replaces, the guest's mean stiffness is 1% higher in r²SCAN, 3% higher in HSE06 and 3% higher in PBEsol. In every method the change of the bonds alone scatters more than that of mass. The lowest resonance is at 5.5 THz in r²SCAN, 5.5 THz in HSE06 and 5.3 THz in PBEsol.", "structure": {"host": {"cell_in_Å": {"r²SCAN": {"a": 3.105, "c": 4.976}, "HSE06": {"a": 3.104, "c": 4.975}, "PBEsol": {"a": 3.113, "c": 4.982}}, "sites_in_r²SCAN": [["Al", "2b", 0.3333, 0.6667, 0.0017], ["N", "2b", 0.3333, 0.6667, 0.3833]], "starting_structure": "a measured one from the Crystallography Open Database"}, "the_guest's_place_in_r²SCAN_as_fractions_of_the_cell": [0.333, 0.666, 0.989], "nearby_atoms_in_r²SCAN_in_Å_from_the_guest_with_x_along_a_and_y_in_the_plane_of_a_and_b": [["Sc", 0.0, 0.0, 0.0], ["N", 1.7, -0.98, -0.58], ["N", 0.0, 1.96, -0.58], ["N", -1.69, -0.98, -0.58], ["N", 0.0, 0.0, 2.08], ["N", 0.0, 0.0, -2.96], ["Al", 1.59, -0.92, -2.45], ["Al", 0.0, 1.84, -2.45], ["Al", -1.59, -0.92, -2.45], ["Al", 1.57, -0.9, 2.58], ["Al", -1.57, 2.73, 0.06], ["Al", 0.0, 1.81, 2.58], ["Al", 1.58, -2.72, 0.06], ["Al", 3.15, -0.01, 0.06], ["Al", 1.57, 2.73, 0.06], ["Al", -3.15, -0.01, 0.06], ["Al", -1.56, -0.9, 2.58], ["Al", -1.58, -2.72, 0.06]]}, "notes": {"on all the methods": ["These values are for this defect alone, spread at random, with no clusters or precipitates. The higher concentrations may be far more than the crystal can dissolve.", "Spin–orbit coupling is left out.", "In r²SCAN, the added resistivity at 1e20 per cm³ changes by 1.7% without the finest mesh of wavevectors, by relaxation times, and by 0.39% if the second neighbours' own force constants come from the strain alone.", "The pure crystal's own force constants and scattering rates were calculated once beforehand, in 203 core-hours, which the runs below leave out."]}, "run_times": ["r²SCAN relaxation in VASP, 2 runs (72 to 192 atoms): 946 to 952 s each on 32 vCPUs (Intel Xeon).", "r²SCAN relaxation in VASP (72 atoms): 53 s on 16 vCPUs (Intel Xeon).", "r²SCAN force constants in VASP (72 atoms): 1,581 s on 16 vCPUs (AMD EPYC).", "the change in the force constants, and the supercell's stability, 4 runs: 1 to 2 s each on 4 vCPUs (AMD EPYC).", "r²SCAN force constants in VASP, 2 runs (192 atoms): 1,169 to 1,597 s each on 32 vCPUs (AMD EPYC, Intel Xeon).", "the T-matrix, and the Boltzmann equation in phono3py, 3 runs: 203 to 250 s each on 16 vCPUs (AMD EPYC, Intel Xeon).", "the scattering's phase shifts, for any resonances, 3 runs: 81 to 102 s each on 16 vCPUs (AMD EPYC, Intel Xeon).", "HSE06 relaxation in VASP (72 atoms): 288 s on 16 vCPUs (Intel Xeon).", "HSE06 force constants in VASP (72 atoms): 1,390 s on 16 vCPUs (AMD EPYC).", "PBEsol relaxation in VASP (72 atoms): 71 s on 16 vCPUs (AMD EPYC).", "PBEsol force constants in VASP (72 atoms): 314 s on 16 vCPUs (Intel Xeon)."]}